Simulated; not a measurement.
{"formula": "Y2Fe5Si4", "space_group": "Fmmm", "property": "electric field gradients and quadrupole couplings", "method": {"name": "r²SCAN", "program": "dft", "known_error": "In our tests on 74 crystals, none a known magnet or with a U, 83 quadrupole couplings lay typically 10% from the measured ones, but small ones can be far off, and in four salts with nearly degenerate d orbitals Fe's Mössbauer splittings were mostly 1.6 to 3 times too large."}, "notes": ["The gradients are for atoms at rest. Vzz is the tensor's principal value of largest size. A site's number counts its element's sites in the structure's order.", "The gradients are those of the magnetic state, whose order, uneven filling of the orbitals or slight distortion can give a site a gradient or an asymmetry that the structure's symmetry forbids. Where it makes a site's atoms differ, the largest is given.", "The remaining notes are on the crystal's structure and ground state.", "r²SCAN puts the magnetic metals Cr, Fe and Co too low in energy beside many of their compounds, so one that has been made can seem unstable, most of all where that element is among its competing phases.", "r²SCAN can give a metal moments that are too large, or that the real one lacks, and can choose the wrong order."], "caution": "Some of these results are doubtful; see the notes after them.", "values": {"sites": {"Y": {"Vzz_1e21_V_per_m2": 4.28, "asymmetry": 0.4}, "Fe1": {"Vzz_1e21_V_per_m2": 4.09, "asymmetry": 0.05, "Vzz_axis": "along a"}, "Fe2": {"Vzz_1e21_V_per_m2": -4.54, "asymmetry": 0.01, "Vzz_axis": "at 48° to its shortest bond (to Si)"}, "Fe3": {"Vzz_1e21_V_per_m2": -1.1, "asymmetry": 0.2, "Vzz_axis": "along a"}, "Si": {"Vzz_1e21_V_per_m2": 4.73, "asymmetry": 0.73}}}, "structure": {"cell": {"a": 5.356, "b": 9.269, "c": 13.567}, "sites": [["Y", "8i", 0, 0, 0.3624], ["Fe", "4a", 0, 0, 0], ["Fe", "8e", 0.25, 0.25, 0], ["Fe", "8f", 0.25, 0.25, 0.25], ["Si", "16m", 0, 0.1475, 0.1338]], "relaxed_in": "r²SCAN", "starting_structure": "a calculated one from the Alexandria database"}, "ground_state": {"method": "r²SCAN", "program": "dft", "energy_above_hull_meV_per_atom": 117, "magnetic_order": "ferrimagnetic"}, "notes_on_the_results": {"notes": ["By Löwdin's projections, Fe1's d orbitals hold 6.94 electrons, and dxy + dx²−y² − (dxz + dyz)/2 − dz² is +0.04, with z along the axis of Vzz; Fe2's d orbitals hold 6.76 electrons, and dxy + dx²−y² − (dxz + dyz)/2 − dz² is −0.03, with z along the axis of Vzz; Fe3's d orbitals hold 6.94 electrons, and dxy + dx²−y² − (dxz + dyz)/2 − dz² is +0.08, with z along the axis of Vzz. These counts move charge from anions to cations, so they compare only between sites with like neighbours, and to about 0.03 electron. A positive imbalance makes Vzz more positive, but uneven p orbitals, which aren't counted, often outweigh it.", "At Y and Si, a coarser mesh of k-points may change the gradient by up to a quarter, or by 0.04 × 10²¹ V/m² where it is small."]}, "run_times": {"this_property": ["r²SCAN single point with electric field gradients, 2 runs (11 atoms, spin-polarised): 37 s (600 k-points) and 61 s (1,152 k-points) on 16 vCPUs (AMD EPYC).", "r²SCAN single point (11 atoms, 600 k-points, spin-polarised): 46 s on 16 vCPUs (AMD EPYC).", "Together these used 38 vCPU-minutes."]}}